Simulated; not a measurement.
{"formula": "LiB13C2", "space_group": "Imma", "property": "infrared spectrum", "method": {"name": "r²SCAN, from the harmonic vibrations at Γ and the Born charges", "program": "dft", "known_error": "In our tests of r²SCAN on 200 measured infrared and Raman lines of 41 crystals, half of the frequencies were within 1.6% and nine in ten within 7%, soft ones worst, but no intensity was compared with a measurement."}, "notes": ["By symmetry, the optical modes are 14Ag + 9B1g + 11B2g + 14B3g, seen in Raman spectra alone; 13B1u + 13B2u + 10B3u, seen in infrared spectra alone; and 9Au, seen in neither.", "Only a few kinds of bond are examined in naming a mode's motion, so it may also stretch others.", "The lines are at their harmonic, transverse frequencies. Stability away from Γ wasn't calculated. Intensities are areas, averaged over directions and for a mole of the formula as it's written. A relative one has the largest as 100, and is null where symmetry forbids the line. Brackets give the direction of the field that is absorbed. Only the main shares of the kinetic energy are given.", "The remaining notes are on the crystal's structure and ground state.", "The gap in r²SCAN is typically 20 to 30% too narrow, by our tests."], "values": {"infrared_active_lines": 36, "strongest_line_cm-1": 1675, "its_intensity_km_per_mol": 2543, "total_intensity_km_per_mol": 5714, "highest_polar_longitudinal_frequency_cm-1": 1720, "lines": [{"frequency_cm-1": 78, "symmetry": "B3u (∥ a)", "relative_intensity": 7, "raman_active": false, "kinetic_energy": "Li 96%"}, {"frequency_cm-1": 220, "symmetry": "B3g", "relative_intensity": null, "raman_active": true, "kinetic_energy": "Li 98%"}, {"frequency_cm-1": 232, "symmetry": "Ag", "relative_intensity": null, "raman_active": true, "kinetic_energy": "Li 96%"}, {"frequency_cm-1": 247, "symmetry": "B1u (∥ c)", "relative_intensity": 13, "raman_active": false, "kinetic_energy": "Li 92%"}, {"frequency_cm-1": 252, "symmetry": "B2u (∥ b)", "relative_intensity": 15, "raman_active": false, "kinetic_energy": "Li 92%"}, {"frequency_cm-1": 273, "symmetry": "B2g", "relative_intensity": null, "raman_active": true, "kinetic_energy": "Li 99%"}, {"frequency_cm-1": 354, "symmetry": "Ag", "relative_intensity": null, "raman_active": true, "kinetic_energy": "B 92%"}, {"frequency_cm-1": 362, "symmetry": "Au", "relative_intensity": null, "raman_active": false, "kinetic_energy": "B 70%, C 30%", "motion": "bends B₇C₂ groups"}, {"frequency_cm-1": 362, "symmetry": "B1u (∥ c)", "relative_intensity": 0, "raman_active": false, "kinetic_energy": "B 94%", "motion": "bends B₇C₂ groups"}, {"frequency_cm-1": 364, "symmetry": "B2g", "relative_intensity": null, "raman_active": true, "kinetic_energy": "B 98%", "motion": "bends B₇C₂ groups"}, {"frequency_cm-1": 383, "symmetry": "B1g", "relative_intensity": null, "raman_active": true, "kinetic_energy": "B 89%"}, {"frequency_cm-1": 406, "symmetry": "B3g", "relative_intensity": null, "raman_active": true, "kinetic_energy": "C 52%, B 48%"}, {"frequency_cm-1": 420, "symmetry": "B2g", "relative_intensity": null, "raman_active": true, "kinetic_energy": "B 83%, C 17%"}, {"frequency_cm-1": 428, "symmetry": "Ag", "relative_intensity": null, "raman_active": true, "kinetic_energy": "B 77%, C 21%"}, {"frequency_cm-1": 453, "symmetry": "B3g", "relative_intensity": null, "raman_active": true, "kinetic_energy": "B 59%, C 41%", "motion": "turns B₇C₂ groups"}, {"frequency_cm-1": 457, "symmetry": "B1g", "relative_intensity": null, "raman_active": true, "kinetic_energy": "B 85%", "motion": "turns B₇C₂ groups"}, {"frequency_cm-1": 465, "symmetry": "B3u (∥ a)", "relative_intensity": 2, "raman_active": false, "kinetic_energy": "B 99%", "motion": "bends B₇C₂ groups"}, {"frequency_cm-1": 475, "symmetry": "B2u (∥ b)", "relative_intensity": 4, "raman_active": false, "kinetic_energy": "B 61%, C 37%"}, {"frequency_cm-1": 512, "symmetry": "B2u (∥ b)", "relative_intensity": 0, "raman_active": false, "kinetic_energy": "C 59%, B 40%", "motion": "bends B₇C₂ groups"}, {"frequency_cm-1": 528, "symmetry": "B2g", "relative_intensity": null, "raman_active": true, "kinetic_energy": "B 100%", "motion": "turns B₇C₂ groups"}, {"frequency_cm-1": 539, "symmetry": "B1g", "relative_intensity": null, "raman_active": true, "kinetic_energy": "B 80%, C 20%", "motion": "bends B₇C₂ groups"}, {"frequency_cm-1": 544, "symmetry": "B3g", "relative_intensity": null, "raman_active": true, "kinetic_energy": "B 77%, C 22%", "motion": "bends B₇C₂ groups"}, {"frequency_cm-1": 545, "symmetry": "B3u (∥ a)", "relative_intensity": 0, "raman_active": false, "kinetic_energy": "B 100%"}, {"frequency_cm-1": 552, "symmetry": "B1u (∥ c)", "relative_intensity": 0, "raman_active": false, "kinetic_energy": "B 99%"}, {"frequency_cm-1": 569, "symmetry": "B1g", "relative_intensity": null, "raman_active": true, "kinetic_energy": "B 100%"}, {"frequency_cm-1": 572, "symmetry": "B2u (∥ b)", "relative_intensity": 0, "raman_active": false, "kinetic_energy": "B 99%"}, {"frequency_cm-1": 572, "symmetry": "B1u (∥ c)", "relative_intensity": 0, "raman_active": false, "kinetic_energy": "B 98%", "motion": "bends B₇C₂ groups"}, {"frequency_cm-1": 575, "symmetry": "Au", "relative_intensity": null, "raman_active": false, "kinetic_energy": "B 100%"}, {"frequency_cm-1": 580, "symmetry": "B3g", "relative_intensity": null, "raman_active": true, "kinetic_energy": "B 99%"}, {"frequency_cm-1": 600, "symmetry": "Ag", "relative_intensity": null, "raman_active": true, "kinetic_energy": "B 81%, C 17%", "motion": "bends B₇C₂ groups"}, {"frequency_cm-1": 602, "symmetry": "B3u (∥ a)", "relative_intensity": 0, "raman_active": false, "kinetic_energy": "B 90%"}, {"frequency_cm-1": 608, "symmetry": "B2u (∥ b)", "relative_intensity": 0, "raman_active": false, "kinetic_energy": "B 84%, C 15%"}, {"frequency_cm-1": 612, "symmetry": "Au", "relative_intensity": null, "raman_active": false, "kinetic_energy": "B 93%"}, {"frequency_cm-1": 617, "symmetry": "B1u (∥ c)", "relative_intensity": 0, "raman_active": false, "kinetic_energy": "B 97%", "motion": "bends B₇C₂ groups"}, {"frequency_cm-1": 619, "symmetry": "B2g", "relative_intensity": null, "raman_active": true, "kinetic_energy": "B 84%, C 16%", "motion": "bends B₇C₂ groups"}, {"frequency_cm-1": 635, "symmetry": "B3u (∥ a)", "relative_intensity": 0, "raman_active": false, "kinetic_energy": "B 99%"}, {"frequency_cm-1": 635, "symmetry": "B3g", "relative_intensity": null, "raman_active": true, "kinetic_energy": "B 90%"}, {"frequency_cm-1": 652, "symmetry": "Ag", "relative_intensity": null, "raman_active": true, "kinetic_energy": "B 98%", "motion": "stretches B–B"}, {"frequency_cm-1": 659, "symmetry": "B2u (∥ b)", "relative_intensity": 0, "raman_active": false, "kinetic_energy": "B 95%"}, {"frequency_cm-1": 668, "symmetry": "B2g", "relative_intensity": null, "raman_active": true, "kinetic_energy": "B 86%", "motion": "stretches B–B"}, {"frequency_cm-1": 672, "symmetry": "Au", "relative_intensity": null, "raman_active": false, "kinetic_energy": "B 94%"}, {"frequency_cm-1": 715, "symmetry": "Au", "relative_intensity": null, "raman_active": false, "kinetic_energy": "B 77%, C 23%"}, {"frequency_cm-1": 716, "symmetry": "B1u (∥ c)", "relative_intensity": 1, "raman_active": false, "kinetic_energy": "B 66%, C 34%"}, {"frequency_cm-1": 718, "symmetry": "B3g", "relative_intensity": null, "raman_active": true, "kinetic_energy": "B 97%", "motion": "stretches B–B"}, {"frequency_cm-1": 720, "symmetry": "B2g", "relative_intensity": null, "raman_active": true, "kinetic_energy": "B 99%"}, {"frequency_cm-1": 721, "symmetry": "Ag", "relative_intensity": null, "raman_active": true, "kinetic_energy": "B 100%", "motion": "bends B₇C₂ groups"}, {"frequency_cm-1": 724, "symmetry": "B3u (∥ a)", "relative_intensity": 0, "raman_active": false, "kinetic_energy": "B 88%"}, {"frequency_cm-1": 731, "symmetry": "B1g", "relative_intensity": null, "raman_active": true, "kinetic_energy": "B 97%", "motion": "stretches B–B"}, {"frequency_cm-1": 741, "symmetry": "Ag", "relative_intensity": null, "raman_active": true, "kinetic_energy": "B 98%", "motion": "stretches B–B"}, {"frequency_cm-1": 745, "symmetry": "B1u (∥ c)", "relative_intensity": 3, "raman_active": false, "kinetic_energy": "B 95%", "motion": "stretches B–B"}, {"frequency_cm-1": 754, "symmetry": "B2g", "relative_intensity": null, "raman_active": true, "kinetic_energy": "B 99%", "motion": "stretches B–B"}, {"frequency_cm-1": 755, "symmetry": "Au", "relative_intensity": null, "raman_active": false, "kinetic_energy": "B 90%", "motion": "stretches B–B"}, {"frequency_cm-1": 757, "symmetry": "B2u (∥ b)", "relative_intensity": 2, "raman_active": false, "kinetic_energy": "B 100%", "motion": "stretches B–B"}, {"frequency_cm-1": 759, "symmetry": "B3g", "relative_intensity": null, "raman_active": true, "kinetic_energy": "B 98%", "motion": "stretches B–B"}, {"frequency_cm-1": 759, "symmetry": "B3u (∥ a)", "relative_intensity": 1, "raman_active": false, "kinetic_energy": "B 99%", "motion": "stretches B–B"}, {"frequency_cm-1": 772, "symmetry": "B1g", "relative_intensity": null, "raman_active": true, "kinetic_energy": "B 100%", "motion": "stretches B–B"}, {"frequency_cm-1": 777, "symmetry": "B3g", "relative_intensity": null, "raman_active": true, "kinetic_energy": "B 96%"}, {"frequency_cm-1": 781, "symmetry": "Ag", "relative_intensity": null, "raman_active": true, "kinetic_energy": "B 95%", "motion": "stretches B–B"}, {"frequency_cm-1": 785, "symmetry": "B2u (∥ b)", "relative_intensity": 0, "raman_active": false, "kinetic_energy": "B 98%", "motion": "stretches B–B"}, {"frequency_cm-1": 787, "symmetry": "B1u (∥ c)", "relative_intensity": 0, "raman_active": false, "kinetic_energy": "B 100%", "motion": "stretches B–B"}, {"frequency_cm-1": 813, "symmetry": "Ag", "relative_intensity": null, "raman_active": true, "kinetic_energy": "B 78%, C 22%", "motion": "bends B₇C₂ groups"}, {"frequency_cm-1": 814, "symmetry": "B2u (∥ b)", "relative_intensity": 2, "raman_active": false, "kinetic_energy": "B 96%", "motion": "stretches B–B"}, {"frequency_cm-1": 840, "symmetry": "B3g", "relative_intensity": null, "raman_active": true, "kinetic_energy": "B 92%", "motion": "stretches B–B"}, {"frequency_cm-1": 843, "symmetry": "B1g", "relative_intensity": null, "raman_active": true, "kinetic_energy": "B 76%, C 24%", "motion": "bends B₇C₂ groups"}, {"frequency_cm-1": 859, "symmetry": "B3u (∥ a)", "relative_intensity": 2, "raman_active": false, "kinetic_energy": "B 69%, C 31%", "motion": "bends B₇C₂ groups"}, {"frequency_cm-1": 865, "symmetry": "B3u (∥ a)", "relative_intensity": 0, "raman_active": false, "kinetic_energy": "B 100%", "motion": "turns B₇C₂ groups"}, {"frequency_cm-1": 866, "symmetry": "B1u (∥ c)", "relative_intensity": 0, "raman_active": false, "kinetic_energy": "B 82%, C 18%", "motion": "stretches B–B"}, {"frequency_cm-1": 868, "symmetry": "B2g", "relative_intensity": null, "raman_active": true, "kinetic_energy": "B 88%", "motion": "stretches B–B"}, {"frequency_cm-1": 871, "symmetry": "B3g", "relative_intensity": null, "raman_active": true, "kinetic_energy": "B 98%", "motion": "stretches B–B"}, {"frequency_cm-1": 880, "symmetry": "B1g", "relative_intensity": null, "raman_active": true, "kinetic_energy": "B 99%", "motion": "bends B₇C₂ groups"}, {"frequency_cm-1": 884, "symmetry": "Au", "relative_intensity": null, "raman_active": false, "kinetic_energy": "B 100%", "motion": "stretches B–B"}, {"frequency_cm-1": 937, "symmetry": "Ag", "relative_intensity": null, "raman_active": true, "kinetic_energy": "B 94%", "motion": "stretches B–B"}, {"frequency_cm-1": 947, "symmetry": "B2u (∥ b)", "relative_intensity": 0, "raman_active": false, "kinetic_energy": "B 88%", "motion": "stretches B–C antisymmetrically"}, {"frequency_cm-1": 950, "symmetry": "B1u (∥ c)", "relative_intensity": 1, "raman_active": false, "kinetic_energy": "B 91%", "motion": "stretches B–B"}, {"frequency_cm-1": 960, "symmetry": "B1u (∥ c)", "relative_intensity": 0, "raman_active": false, "kinetic_energy": "B 93%", "motion": "stretches B–B"}, {"frequency_cm-1": 978, "symmetry": "Ag", "relative_intensity": null, "raman_active": true, "kinetic_energy": "B 87%", "motion": "stretches B–C"}, {"frequency_cm-1": 982, "symmetry": "Ag", "relative_intensity": null, "raman_active": true, "kinetic_energy": "B 91%", "motion": "stretches B–B"}, {"frequency_cm-1": 992, "symmetry": "Au", "relative_intensity": null, "raman_active": false, "kinetic_energy": "B 98%", "motion": "stretches B–B"}, {"frequency_cm-1": 994, "symmetry": "B2g", "relative_intensity": null, "raman_active": true, "kinetic_energy": "B 99%", "motion": "stretches B–B"}, {"frequency_cm-1": 998, "symmetry": "B3g", "relative_intensity": null, "raman_active": true, "kinetic_energy": "B 94%", "motion": "stretches B–C"}, {"frequency_cm-1": 1001, "symmetry": "B2u (∥ b)", "relative_intensity": 4, "raman_active": false, "kinetic_energy": "B 98%", "motion": "stretches B–B"}, {"frequency_cm-1": 1015, "symmetry": "B1g", "relative_intensity": null, "raman_active": true, "kinetic_energy": "B 74%, C 26%", "motion": "stretches B–C antisymmetrically"}, {"frequency_cm-1": 1015, "symmetry": "B1u (∥ c)", "relative_intensity": 23, "raman_active": false, "kinetic_energy": "B 82%, C 18%", "motion": "stretches B–C antisymmetrically"}, {"frequency_cm-1": 1029, "symmetry": "Ag", "relative_intensity": null, "raman_active": true, "kinetic_energy": "B 80%, C 20%", "motion": "stretches B–C antisymmetrically"}, {"frequency_cm-1": 1029, "symmetry": "B3g", "relative_intensity": null, "raman_active": true, "kinetic_energy": "B 85%", "motion": "stretches B–C antisymmetrically"}, {"frequency_cm-1": 1031, "symmetry": "B2u (∥ b)", "relative_intensity": 6, "raman_active": false, "kinetic_energy": "B 89%", "motion": "stretches B–C"}, {"frequency_cm-1": 1056, "symmetry": "B2g", "relative_intensity": null, "raman_active": true, "kinetic_energy": "B 64%, C 36%", "motion": "stretches B–C antisymmetrically"}, {"frequency_cm-1": 1060, "symmetry": "B3u (∥ a)", "relative_intensity": 35, "raman_active": false, "kinetic_energy": "B 69%, C 31%", "motion": "stretches B–C antisymmetrically"}, {"frequency_cm-1": 1085, "symmetry": "Au", "relative_intensity": null, "raman_active": false, "kinetic_energy": "B 79%, C 21%", "motion": "stretches B–C antisymmetrically"}, {"frequency_cm-1": 1163, "symmetry": "B1u (∥ c)", "relative_intensity": 0, "raman_active": false, "kinetic_energy": "C 84%, B 16%", "motion": "stretches B–C symmetrically"}, {"frequency_cm-1": 1177, "symmetry": "Ag", "relative_intensity": null, "raman_active": true, "kinetic_energy": "C 75%, B 25%", "motion": "stretches B–C symmetrically"}, {"frequency_cm-1": 1670, "symmetry": "B3g", "relative_intensity": null, "raman_active": true, "kinetic_energy": "B 64%, C 36%", "motion": "stretches B–C antisymmetrically"}, {"frequency_cm-1": 1675, "symmetry": "B2u (∥ b)", "relative_intensity": 100, "raman_active": false, "kinetic_energy": "B 64%, C 36%", "motion": "stretches B–C antisymmetrically"}]}, "structure": {"cell": {"a": 5.664, "b": 10.81, "c": 8.028}, "sites": [["Li", "4e", 0, 0.25, 0.1962], ["B", "4e", 0, 0.25, 0.8641], ["B", "8h", 0, 0.0738, 0.6772], ["B", "8h", 0, 0.1667, 0.4878], ["B", "16j", 0.1604, 0.0689, 0.3408], ["B", "16j", 0.2469, 0.0717, 0.9485], ["C", "8h", 0, 0.1193, 0.8704]], "relaxed_in": "r²SCAN", "starting_structure": "a calculated one from the Materials Project"}, "ground_state": {"method": "r²SCAN", "program": "dft", "energy_above_hull_meV_per_atom": 0, "magnetic_order": "none"}, "notes_on_the_results": {"notes": ["The Born charges, as means over directions and each element's atoms, are 1.46 for Li, 0.18 for B and −1.91 for C. A line's dipole needn't follow from the mean Born charges, since their principal values run from 1.15 to 1.75 for Li, from −0.55 to 4.41 for B and from −2.36 to −1.54 for C."]}, "run_times": {"this_property": ["r²SCAN DFPT Γ-point phonons, permittivity and Born charges with their ground state (32 atoms, 45 k-points, further k-points of its own for the field's response): 51 s on 16 vCPUs (AMD EPYC).", "r²SCAN DFPT Γ-point phonons with their ground state (32 atoms, 160 k-points): 94 s on 16 vCPUs (AMD EPYC).", "Together these used 39 vCPU-minutes."]}}